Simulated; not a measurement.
{"formula": "V2RuRh", "space_group": "Amm2", "property": "magnetic ground state among collinear orders", "method": {"name": "r²SCAN", "program": "dft", "known_error": "On metals of V to Ni other than oxides and halides in our tests, it told rightly whether a magnet has a net moment or is an antiferromagnet in 82 of 96, made strong magnets' net moments 14% too large on average, and gave moments to 13 of 22 that have no magnetic order. Its competing phases and elements may have used any of our builds. Put on one zero, their energies agreed within 0.13 meV per atom in nine of ten, but about one magnetic run in fifty ended in another state."}, "notes": ["The moments are spins alone, and a site's is that within a sphere whose radius is about 0.4 of its atom's shortest bond.", "A label such as V1 counts that element's sites, in the structure's order.", "The polarisation is averaged over about 0.1 eV.", "Moments that are too large can reverse the polarisation's sign, as they do in iron.", "In our tests r²SCAN made most magnetic metals' net moments too large, a few by over half. A weak moment can be several times too large, and even a large one may not be real."], "caution": "Some of these results are doubtful; see the notes after them.", "structure": {"cell": {"a": 4.078, "b": 6.711, "c": 7.872}, "sites": [["V", "2a", 0, 0, 0], ["V", "2a", 0, 0, 0.4404], ["V", "2b", 0.5, 0, 0.1951], ["V", "2b", 0.5, 0, 0.758], ["Ru", "4d", 0, 0.2228, 0.7236], ["Rh", "4e", 0.5, 0.2176, 0.4756]], "relaxed_in": "r²SCAN", "starting_structure": "a calculated one from the Open Quantum Materials Database"}, "values": {"magnetic_order": "ferrimagnetic", "kind_of_order_is_decided_in_this_method": true, "net_moment_μB_per_formula_unit": 0.19, "magnetisation_T": 0.041, "site_moments_μB": {"V1": 0.79, "V2": -0.17, "V3": -0.57, "V4": 0.29}, "spin_polarisation_at_fermi_level_percent": 0, "list_of_orders": [{"order": "the ground state's order (spins opposed in all of the V1–V3 pairs at 2.55 Å, all of the V3–V4 pairs at 3.39 Å, none of the V1–V1 pairs at 4.07 Å and none at 5.17 Å)", "energy_meV_per_magnetic_atom": 0}, {"order": "spins opposed in all of the V1–V3 pairs at 2.55 Å, half of the V3–V4 pairs at 3.39 Å, none of the V1–V1 pairs at 4.07 Å and half at 5.17 Å", "energy_meV_per_magnetic_atom": 6.1}, {"order": "spins opposed in all of the V1–V3 pairs at 2.55 Å, none of the V3–V4 pairs at 3.39 Å, none of the V1–V1 pairs at 4.07 Å and all at 5.17 Å (0.2 to 0.7 μB on V)", "energy_meV_per_magnetic_atom": 8.1}]}, "ground_state": {"method": "r²SCAN", "program": "dft", "energy_above_hull_meV_per_atom": 22}, "notes_on_the_results": {"notes": ["By their coarse meshes of k-points, the list's energies can be several meV off.", "Spins are opposed in all of the V1–V3 pairs at 2.55 Å.", "This is the lowest state found from 34 collinear starts. The list's distances and energies, per magnetic atom, are from rougher runs with fewer k-points, on the structure relaxed from parallel spins. Some spins of a parallel start turned over by themselves, so there is no relaxed parallel state to compare with. One of the rougher runs did end with its spins parallel (0.2 to 0.4 μB on only 2/3 of the V), at +15.4 on the list's scale. The list leaves out further states, from +8.5 up. The atoms that count as magnetic here are half of the V."]}}